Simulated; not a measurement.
{"formula": "MgZnGeO4", "space_group": "P4_122", "property": "spin–orbit splittings at the band edges", "method": {"name": "r²SCAN with spin–orbit coupling", "program": "dft", "known_error": "In our tests on 11 semiconductors with no atom heavier than tellurium, r²SCAN's split-off energies were typically 5% under the measured ones (in Carrier and Wei, arXiv:cond-mat/0403409), while its gaps are usually too narrow, and its spin splittings have had only one test against measurement (Sakano et al., arXiv:1205.3005)."}, "notes": ["The bands, and so the gap, were made self-consistent with spin–orbit coupling, with no atom moved.", "The remaining notes are on the crystal's structure and ground state.", "The gap in r²SCAN is typically 20 to 30% too narrow, by our tests."], "caution": "The crystal's structure or ground state is in some doubt; see the notes after the results.", "values": {"r²SCAN_gap_without_the_coupling_eV": 2.93, "r²SCAN_gap_with_the_coupling_eV": 2.92, "valence_top_at": "Γ", "conduction_bottom_at": "Γ", "valence_spin_splitting_meV": 0, "valence_spin_splitting_coefficient_α_eV_Å": "under 0.05", "conduction_spin_splitting_meV": 0, "conduction_spin_splitting_coefficient_α_eV_Å": "under 0.05"}, "structure": {"cell": {"a": 5.86, "c": 8.291}, "sites": [["Mg", "4a", 0, 0.2515, 0], ["Zn", "4b", 0.5, 0.2509, 0], ["Ge", "4c", 0.2478, 0.2478, 0.375], ["O", "8d", 0.0015, 0.2467, 0.2491], ["O", "8d", 0.2468, 0.5022, 0.0027]], "relaxed_in": "r²SCAN", "starting_structure": "a calculated one from the Open Quantum Materials Database"}, "ground_state": {"method": "r²SCAN", "program": "dft", "energy_above_hull_meV_per_atom": 33, "magnetic_order": "none"}, "notes_on_the_results": {"notes": ["Without the coupling, neither edge is a threefold level that lies clear of the other bands, so no split-off energy is given.", "Spins at the valence edge: the band's two branches lie within 1 meV of each other. Near Γ they have no splitting that is linear in k, or one with a coefficient under 0.05 eV Å. The fit gives about 0.006, which is too small to be resolved here.", "Spins at the conduction edge: the band's two branches lie within 1 meV of each other. Near Γ they have no splitting that is linear in k, or one with a coefficient under 0.05 eV Å.", "The remaining notes are on the crystal's structure and ground state.", "The crystal lies 33 meV per atom above another structure of this formula, one from OQMD in space group P4_122 too but with its atoms arranged differently."]}, "run_times": {"this_property": ["r²SCAN+SOC single point with band energies (28 atoms, 36 k-points, with a search for the band edges over many further k-points): 66 s on 16 vCPUs (AMD EPYC)."]}}